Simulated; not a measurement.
{"formula": "TlAl(SO4)2", "space_group": "P-3m1", "property": "lattice thermal conductivity", "of": {"temperature_K": 300}, "method": {"name": "harmonic phonons by finite displacements in r²SCAN", "program": "Our DFT code for the forces and phonopy 4.13 for the interpolation, with our own scripts for the force constants and sums", "known_error": "In our tests of r²SCAN, 11 of 136 crystals with a measured structure had an imaginary mode, and in 7 crystals whose lowest mode was at 20i to 73i cm⁻¹, VASP's lay within 9 cm⁻¹ of it."}, "notes": ["The vibrations are calculated without spin–orbit coupling, which can shift them with such heavy atoms.", "The remaining notes are on the crystal's structure and ground state.", "The gap in r²SCAN is typically 20 to 30% too narrow, by our tests.", "With spin–orbit coupling a gap in r²SCAN is usually too narrow, so it needn't be nearer the real one than the gap without."], "caution": "Some of these results are doubtful; see the notes after them.", "structure": {"cell": {"a": 4.992, "c": 8.017}, "sites": [["Tl", "1a", 0, 0, 0], ["Al", "1b", 0, 0, 0.5], ["S", "2d", "1/3", "2/3", 0.2977], ["O", "2d", "1/3", "2/3", 0.1168], ["O", "6i", 0.1727, 0.8273, 0.3596]], "relaxed_in": "r²SCAN", "starting_structure": "a calculated one from the Materials Cloud three-dimensional crystals database, as copied in the data set Massive Atomic Diversity"}, "values": {"conductivity_W_per_m_K": null}, "ground_state": {"method": "r²SCAN", "program": "our DFT code", "energy_above_hull_meV_per_atom": 36, "magnetic_order": "none"}, "notes_on_the_results": {"notes": ["No conductivity was calculated, since the Boltzmann equation needs every phonon to be real.", "There are imaginary modes at 7 of the 8 wavevectors that were calculated. The lowest calculated mode is 140i cm⁻¹ at Γ. It has 100% of its kinetic energy on O, and moves the atoms mostly perpendicular to c. O moves furthest. So the crystal would distort at 0 K, unless zero-point motion prevents it. Heat can make such a structure stable, which harmonic phonons can't show.", "The remaining notes are on the crystal's structure and ground state.", "The crystal lies 36 meV per atom above another structure of this formula, one built by analogy with a form of RbAlS₂O₈, in space group P-3."]}, "run_times": {"this_property": ["Our DFT code, r²SCAN single point, 13 runs (12 atoms, 72 k-points): 10 to 17 s each on 4 vCPUs (AMD EPYC), summing to 3.0 min.", "Our DFT code, r²SCAN single point, 59 runs: from 7 s (24 atoms, 36 k-points) to 28 s (72 atoms, 12 k-points) on 16 vCPUs (AMD EPYC), summing to 14 min.", "Our DFT code, r²SCAN DFPT permittivity and Born charges with their ground state (12 atoms, 75 k-points, further k-points of its own for the field's response): 8 s on 16 vCPUs (AMD EPYC).", "phonopy, phonon spectrum and thermal properties from given force constants (12 atoms): 5 s on 4 vCPUs (AMD EPYC).", "phonopy, phonon density of states from given force constants (12 atoms): 3 s on 4 vCPUs (AMD EPYC).", "Together these used 4.1 vCPU-hours."]}}